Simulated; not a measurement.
{"formula": "NaSr3SbO6", "space_group": "R-3c", "property": "electric field gradients and quadrupole couplings", "method": {"name": "r²SCAN", "program": "dft", "known_error": "In our tests on 74 crystals, 83 quadrupole couplings of various elements lay typically 10% from the measured ones, and within 25% four times in five, though small ones can be far off."}, "notes": ["The gradients are for atoms at rest. Vzz is the tensor's principal value of largest size. A coupling is the size of eQVzz/h, for the isotope's tabulated quadrupole moment Q (Stone, IAEA, INDC(NDS)-0833, 2021).", "Spin–orbit coupling is left out, which can move the gradients at and beside Sb. In our tests it moved some heavy elements' by next to nothing, and Bi's in Bi₂Se₃ by over half.", "The remaining notes are on the crystal's structure and ground state.", "The gap in r²SCAN is typically 20 to 30% too narrow, by our tests."], "values": {"sites": {"Na": {"Vzz_1e21_V_per_m2": -1.26, "asymmetry": 0.0, "isotope": "23Na", "quadrupole_coupling_size_MHz": 3.17, "highest_NQR_line_MHz": 1.59}, "Sr": {"Vzz_1e21_V_per_m2": -5.88, "asymmetry": 0.08, "isotope": "87Sr", "quadrupole_coupling_size_MHz": 43.4, "highest_NQR_line_MHz": 7.23}, "Sb": {"Vzz_1e21_V_per_m2": -0.174, "asymmetry": 0.0, "Vzz_axis": "along c", "isotope": "121Sb", "quadrupole_coupling_size_MHz": 2.29, "highest_NQR_line_MHz": 0.686}, "O": {"Vzz_1e21_V_per_m2": 7.44, "asymmetry": 0.14, "isotope": "17O", "quadrupole_coupling_size_MHz": 4.6, "highest_NQR_line_MHz": 1.38}}}, "structure": {"cell": {"a": 9.777, "c": 11.587}, "sites": [["Na", "6a", 0, 0, 0.25], ["Sr", "18e", 0.3511, 0, 0.25], ["Sb", "6b", 0, 0, 0], ["O", "36f", 0.0249, 0.179, 0.4002]], "relaxed_in": "r²SCAN", "starting_structure": "a calculated one from the Materials Project"}, "ground_state": {"method": "r²SCAN", "program": "dft", "energy_above_hull_meV_per_atom": 0, "magnetic_order": "none"}, "notes_on_the_results": {"notes": ["By Löwdin's projections, Sb's p orbital along the axis of Vzz holds 0.63 electrons, and the two across it 0.61 each on average. These counts move charge from anions to cations, so they compare only between sites with like neighbours, and to about 0.03 electron. In our tests an imbalance of under 0.2 electron followed the gradient poorly."]}, "run_times": {"this_property": ["r²SCAN single point with electric field gradients (22 atoms, 128 k-points): 14 s on 4 vCPUs (AMD EPYC).", "r²SCAN single point (22 atoms, 128 k-points): 27 s on 4 vCPUs (AMD EPYC).", "Together these used 2.7 vCPU-minutes."]}}